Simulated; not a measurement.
{"formula": "CeV2O5", "space_group": "Cmcm", "property": "electric field gradients and quadrupole couplings", "method": {"name": "r²SCAN+U (U = 1 eV on Ce and 1 eV on V)", "program": "dft", "known_error": "In our tests on 74 crystals, none a known magnet or with a U, 83 quadrupole couplings lay typically 10% from the measured ones, but small ones can be far off, and in four salts with nearly degenerate d orbitals Fe's Mössbauer splittings were mostly 1.6 to 3 times too large."}, "notes": ["The gradients are for atoms at rest. Vzz is the tensor's principal value of largest size. A coupling is the size of eQVzz/h, for the isotope's tabulated quadrupole moment Q (Stone, IAEA, INDC(NDS)-0833, 2021). A site's number counts its element's sites in the structure's order.", "Spin–orbit coupling is left out, which can move the gradients at and beside Ce. In our tests it moved some heavy elements' by next to nothing, and Bi's in Bi₂Se₃ by over half.", "The gradients are those of the magnetic state, whose order, uneven filling of the orbitals or slight distortion can give a site a gradient or an asymmetry that the structure's symmetry forbids. Where it makes a site's atoms differ, the largest is given. An NQR line leaves out the hyperfine field of that order, which would split it.", "The remaining notes are on the crystal's structure and ground state.", "In our tests on oxides, the gap in r²SCAN with a U missed measured ones by 0.5 eV on average, and was about as often too wide as too narrow.", "r²SCAN+U can choose the wrong magnetic order, or give one to a crystal that really has none."], "caution": "Some of these results are doubtful; see the notes after them.", "structure": {"cell": {"a": 4.077, "b": 9.523, "c": 9.49}, "sites": [["Ce", "4c", 0, 0.0411, 0.25], ["V", "8f", 0, 0.3478, 0.0509], ["O", "4c", 0, 0.3002, 0.25], ["O", "8f", 0, 0.1623, 0.5318], ["O", "8f", 0, 0.4506, 0.618]], "relaxed_in": "r²SCAN+U (U = 1 eV on Ce and 1 eV on V)", "starting_structure": "a calculated one from the Alexandria database"}, "values": {"sites": {"Ce": {"Vzz_1e21_V_per_m2": null}, "V": {"Vzz_1e21_V_per_m2": 2.82, "asymmetry": 0.98, "isotope": "51V", "quadrupole_coupling_size_MHz": 3.54, "highest_NQR_line_MHz": 0.681}, "O1": {"Vzz_1e21_V_per_m2": -0.69, "asymmetry": 0.84, "isotope": "17O", "quadrupole_coupling_size_MHz": 0.426, "highest_NQR_line_MHz": 0.116}, "O2": {"Vzz_1e21_V_per_m2": -2.23, "asymmetry": 0.62, "isotope": "17O", "quadrupole_coupling_size_MHz": 1.38, "highest_NQR_line_MHz": 0.39}, "O3": {"Vzz_1e21_V_per_m2": 2.36, "asymmetry": 0.74, "isotope": "17O", "quadrupole_coupling_size_MHz": 1.46, "highest_NQR_line_MHz": 0.404}}}, "ground_state": {"method": "r²SCAN+U", "program": "dft", "energy_above_hull_meV_per_atom": 68, "magnetic_order": "antiferromagnetic", "kind_of_order_is_decided_in_this_method": false}, "notes_on_the_results": {"notes": ["In 10²¹ V/m², Vzz comes out as −25.6 (asymmetry 0.58) at Ce. That isn't given as a value, since the f shell may be partly filled, and this calculation can't be relied on for which of its orbitals are filled.", "By Löwdin's projections, V's d orbitals hold 3.26 electrons, and dxy + dx²−y² − (dxz + dyz)/2 − dz² is +0.41, with z along the axis of Vzz. These counts move charge from anions to cations, so they compare only between sites with like neighbours, and to about 0.03 electron. A positive imbalance makes Vzz more positive, but uneven p orbitals, which aren't counted, often outweigh it.", "Where the asymmetry is near 1, Vzz's sign and axis say little.", "The remaining notes are on the crystal's structure and ground state.", "The magnetic order is undecided, since the lowest states are too close to rank with confidence.", "An order of the f orbitals strains the crystal by up to 0.3% and shifts atoms by up to 0.03 Å, which is averaged out in the structure that is given.", "The electrons with a U may settle in several states, and this is the lowest that a search found in this cell."]}, "run_times": {"this_property": ["r²SCAN+U single point with electric field gradients, 2 runs (32 atoms, spin-polarised): 82 s (264 k-points) and 1.8 min (144 k-points) on 16 vCPUs.", "r²SCAN+U single point (32 atoms, 240 k-points, spin-polarised): 83 s on 16 vCPUs (AMD EPYC).", "Together these used 73 vCPU-minutes."]}}